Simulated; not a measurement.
{"formula": "C22H26N4O4", "space_group": "P-1", "property": "electric field gradients and quadrupole couplings", "method": {"name": "r²SCAN+rVV10", "program": "dft", "known_error": "In our tests on 74 crystals, 83 quadrupole couplings of various elements lay typically 10% from the measured ones, and within 25% four times in five, though small ones can be far off."}, "notes": ["The gradients are for atoms at rest. Vzz is the tensor's principal value of largest size. A coupling is the size of eQVzz/h, for the isotope's tabulated quadrupole moment Q (Stone, IAEA, INDC(NDS)-0833, 2021). A site's number counts its element's sites in the structure's order.", "Our tests had no ²H, and no ¹⁴N in a molecule. Where water or a CH₃, NH₃ or NH₄ group turns, a measured coupling is an average, and can be far smaller.", "The remaining notes are on the crystal's structure and ground state.", "In a crystal of molecules, the gap in r²SCAN+rVV10 was typically 35 to 45% narrower than by G₀W₀ in our tests."], "caution": "Some of these results are doubtful; see the notes after them.", "values": {"sites": {"C1": {"Vzz_1e21_V_per_m2": 2.97, "asymmetry": 0.03}, "C2": {"Vzz_1e21_V_per_m2": 2.54, "asymmetry": 0.54}, "C3": {"Vzz_1e21_V_per_m2": -2.3, "asymmetry": 0.08}, "C4": {"Vzz_1e21_V_per_m2": 2.84, "asymmetry": 0.17}, "C5": {"Vzz_1e21_V_per_m2": 3.56, "asymmetry": 0.35}, "C6": {"Vzz_1e21_V_per_m2": -2.28, "asymmetry": 0.6}, "C7": {"Vzz_1e21_V_per_m2": 0.65, "asymmetry": 0.89}, "C8": {"Vzz_1e21_V_per_m2": -0.53, "asymmetry": 0.6}, "C9": {"Vzz_1e21_V_per_m2": -1.9, "asymmetry": 0.15}, "C10": {"Vzz_1e21_V_per_m2": 3.91, "asymmetry": 0.8}, "C11": {"Vzz_1e21_V_per_m2": 0.51, "asymmetry": 0.83}, "H1": {"Vzz_1e21_V_per_m2": 2.88, "asymmetry": 0.07, "isotope": "2H", "quadrupole_coupling_size_MHz": 0.199, "highest_NQR_line_MHz": 0.153}, "H2": {"Vzz_1e21_V_per_m2": 2.77, "asymmetry": 0.11, "isotope": "2H", "quadrupole_coupling_size_MHz": 0.191, "highest_NQR_line_MHz": 0.149}, "H3": {"Vzz_1e21_V_per_m2": 2.69, "asymmetry": 0.08, "isotope": "2H", "quadrupole_coupling_size_MHz": 0.186, "highest_NQR_line_MHz": 0.143}, "H4": {"Vzz_1e21_V_per_m2": 2.8, "asymmetry": 0.07, "isotope": "2H", "quadrupole_coupling_size_MHz": 0.194, "highest_NQR_line_MHz": 0.149}, "H5": {"Vzz_1e21_V_per_m2": 2.77, "asymmetry": 0.01, "isotope": "2H", "quadrupole_coupling_size_MHz": 0.191, "highest_NQR_line_MHz": 0.144}, "H6": {"Vzz_1e21_V_per_m2": 2.6, "asymmetry": 0.11, "isotope": "2H", "quadrupole_coupling_size_MHz": 0.179, "highest_NQR_line_MHz": 0.139}, "H7": {"Vzz_1e21_V_per_m2": 1.58, "asymmetry": 0.21, "isotope": "2H", "quadrupole_coupling_size_MHz": 0.109, "highest_NQR_line_MHz": 0.087}, "H8": {"Vzz_1e21_V_per_m2": 2.74, "asymmetry": 0.01, "isotope": "2H", "quadrupole_coupling_size_MHz": 0.19, "highest_NQR_line_MHz": 0.143}, "H9": {"Vzz_1e21_V_per_m2": 2.72, "asymmetry": 0.02, "isotope": "2H", "quadrupole_coupling_size_MHz": 0.188, "highest_NQR_line_MHz": 0.142}, "H10": {"Vzz_1e21_V_per_m2": 3.02, "asymmetry": 0.11, "isotope": "2H", "quadrupole_coupling_size_MHz": 0.209, "highest_NQR_line_MHz": 0.162}, "H11": {"Vzz_1e21_V_per_m2": 2.68, "asymmetry": 0.03, "isotope": "2H", "quadrupole_coupling_size_MHz": 0.186, "highest_NQR_line_MHz": 0.14}, "H12": {"Vzz_1e21_V_per_m2": 2.64, "asymmetry": 0.02, "isotope": "2H", "quadrupole_coupling_size_MHz": 0.182, "highest_NQR_line_MHz": 0.138}, "H13": {"Vzz_1e21_V_per_m2": 3.03, "asymmetry": 0.08, "isotope": "2H", "quadrupole_coupling_size_MHz": 0.21, "highest_NQR_line_MHz": 0.161}, "O1": {"Vzz_1e21_V_per_m2": 11.9, "asymmetry": 0.19, "isotope": "17O", "quadrupole_coupling_size_MHz": 7.35, "highest_NQR_line_MHz": 2.19}, "O2": {"Vzz_1e21_V_per_m2": -14.9, "asymmetry": 0.05, "isotope": "17O", "quadrupole_coupling_size_MHz": 9.21, "highest_NQR_line_MHz": 2.76}, "N1": {"Vzz_1e21_V_per_m2": -4.76, "asymmetry": 0.21, "Vzz_axis": "at 87° to its shortest bond (to C)", "isotope": "14N", "quadrupole_coupling_size_MHz": 2.35, "highest_NQR_line_MHz": 1.89}, "N2": {"Vzz_1e21_V_per_m2": -6.3, "asymmetry": 0.25, "Vzz_axis": "at 52° to its shortest bond (to C)", "isotope": "14N", "quadrupole_coupling_size_MHz": 3.11, "highest_NQR_line_MHz": 2.53}}}, "structure": {"cell": {"a": 7.275, "b": 7.93, "c": 9.275, "alpha": 92.73, "beta": 107.23, "gamma": 105.62}, "sites": [["C", "2i", 0.0433, 0.3546, 0.4452], ["C", "2i", 0.0342, 0.5387, 0.6562], ["C", "2i", 0.0435, 0.2218, 0.0323], ["C", "2i", 0.0773, 0.3925, 0.6003], ["C", "2i", 0.0791, 0.5834, 0.8245], ["C", "2i", 0.2816, 0.4458, 0.1868], ["C", "2i", 0.3244, 0.052, 0.5081], ["C", "2i", 0.3365, 0.9839, 0.3559], ["C", "2i", 0.3638, 0.3519, 0.1094], ["C", "2i", 0.4307, 0.0559, 0.789], ["C", "2i", 0.4459, 0.9782, 0.642], ["H", "2i", 0.0732, 0.2395, 0.4012], ["H", "2i", 0.1066, 0.8637, 0.0271], ["H", "2i", 0.1009, 0.4694, 0.8812], ["H", "2i", 0.1355, 0.3069, 0.6782], ["H", "2i", 0.1675, 0.0177, 0.5053], ["H", "2i", 0.2166, 0.6932, 0.8738], ["H", "2i", 0.2396, 0.0891, 0.8873], ["H", "2i", 0.2532, 0.0434, 0.2645], ["H", "2i", 0.263, 0.8408, 0.3301], ["H", "2i", 0.3466, 0.5636, 0.269], ["H", "2i", 0.3833, 0.1971, 0.5281], ["H", "2i", 0.3745, 0.8347, 0.6268], ["H", "2i", 0.5185, 0.3764, 0.1141], ["O", "2i", 0.2437, 0.0166, 0.7923], ["O", "2i", 0.4247, 0.8492, 0.1084], ["N", "2i", 0.0779, 0.3611, 0.1365], ["N", "2i", 0.214, 0.2124, 0.0134]], "relaxed_in": "r²SCAN+rVV10", "starting_structure": "a measured one from the Crystallography Open Database"}, "ground_state": {"method": "r²SCAN+rVV10", "program": "dft", "energy_above_hull_meV_per_atom": 156, "magnetic_order": "none"}, "notes_on_the_results": {"notes": ["By Löwdin's projections, N1's p orbital along the axis of Vzz holds 1.46 electrons, and the two across it 1.19 each on average; N2's p orbital along the axis of Vzz holds 1.50 electrons, and the two across it 1.21 each on average. These counts move charge from anions to cations, so they compare only between sites with like neighbours, and to about 0.03 electron. In our tests such counts followed large changes of a gradient, but not always those of about 10%.", "Where the asymmetry is near 1, Vzz's sign and axis say little.", "The remaining notes are on the crystal's structure and ground state.", "Its volume ends 8% smaller than in the measured structure from which it began. The calculation leaves out thermal and zero-point expansion."]}, "run_times": {"this_property": ["r²SCAN+rVV10 single point with electric field gradients (56 atoms, 80 k-points): 20 s on 16 vCPUs (AMD EPYC).", "r²SCAN+rVV10 single point (56 atoms, 80 k-points): 40 s on 16 vCPUs (AMD EPYC).", "Together these used 16 vCPU-minutes."]}}